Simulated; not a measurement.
{"kind": "the pinning of a ferroelectric domain wall by a point defect", "material": "HfO₂", "phase": "the polar orthorhombic phase (Pca2₁), with its long axis a, its polar and spacer layers of oxygen stacked along b, and its polar axis c. Its non-polar parent is taken as the cubic fluorite", "condition": "on its own relaxed lattice", "wall": "head-to-tail 90° wall on (011), a twin that exchanges b and c, by the operation (a,c,b)", "domains": "B is A under the operation (a,c,b) about a cation's site of the cubic fluorite. The tetragonal pattern is the oxygen columns' alternating shift along a.", "route": "As the wall moves, each oxygen stays within its own tetrahedron of cations.", "defect": "Al in place of Hf, with a charge of −1", "site": "at (0.5, 0.5, 0) of the non-polar parent's cell", "method": "Plane-wave PAW DFT at 0 K, with no applied field and no zero-point energy, in our DFT code, whose builds are named with the runs below. The main method is r²SCAN+rVV10, on whose forces the structures were relaxed. The periodic cell has 264 sites and two walls, and is 39 Å long. Its vectors are held at the clean cell's, midway through a step. The defect repeats every 8.8 Å along the wall, one to 74 Å², and every energy is for that area. A uniform background balances its charge, with no correction. Its images make a charged sheet, whose field can attract a wall that is more polarisable than a domain. One wall was put at 4 places, 3.6 Å apart. At each, the defect began on its own site, wherever the switching had carried that, and its diffusion wasn't searched. Deep in a domain the defect lies 11.3 Å or more from either wall. Each time DFT relaxed it, the learned potential PET-MAD then relaxed 11 shaken copies, and DFT tried the lowest other forms that it found, and those from the wall's other places, if any. PET-MAD also relaxed up to 12 starts each time with one nearby oxygen moved by about 1 Å. DFT tried up to three low forms from those, and any like forms from the other places, short of a hop, which lowered none of the structures. A wall's stated distance leaves out any slide or lean of under a fifth of a step. At its lowest place, the host's moves and any empty site count from a clean cell whose wall lies only about there, which can shift them by 0.1 Å or more. A climbing elastic band joins each place to the next. It began on the clean wall's path, and on another too where PET-MAD found a lower one from other orders of the moving rows. The values in r²SCAN, PBEsol, LDA and HSE06 are single points on the main method's structures, stretched to each one's own lattice, which tend to agree better than separate relaxations would. Our DFT code's energies are on a shifted 2×2×1 k-mesh, at a cutoff of 540 eV (510 in HSE06). Its search for lower electronic states was on for each of those points, which were closed shells, without spin.", "numerical_checks": "For 55 cases in AlN, GaN and ZnO, a cell of 1.5 or 2 times the area, with longer columns, changed 54 bindings by 0.012 eV on average (7% of their mean size, and 0.15 eV at most, though some under 0.04 eV rose by half or more), and one by 0.22 eV, or 46% (GaN's N vacancy with a charge of +3, which took another form in the wider cell). But the barrier through the defect, less the clean wall's, fell in 46 of the 47 that have one, on average by about 100% of its mean size, and in nine enough to change its sign. For three defects in PbTiO₃, at 2.25 times the area, those two changes were 27% and 87%. For six at HfO₂'s Pbca wall, at twice the area, they were 7% and 104%, and for a charged vacancy the second changed sign. At another of HfO₂'s (010) walls three bindings fell by 8 to 38%, most for a charged vacancy that had held the wall partway through a step. So barriers, and such bindings, hold only for the cell that is named. Other walls of fluorites, and the niobates, hadn't been compared so. In 16 cases VASP's bindings on the same structures differed by 4% on average. Three times as many shaken copies changed none of 15 defects in AlN, HfO₂ and PbTiO₃ by over 1 meV, but shakes can miss a lower form altogether. Only fluorites can have had such starts, and the method says if they did. ", "series": ["The head-to-tail 90° wall on (011), a twin that exchanges b and c, by the operation (a,c,b), moving so that each oxygen stays within its own tetrahedron of cations, in HfO₂, on its own relaxed lattice, with a defect at (0.5, 0.5, 0) of the non-polar parent's cell, in a supercell of 264 sites, changing the defect", "The head-to-tail 90° wall on (011), a twin that exchanges b and c, by the operation (a,c,b), moving so that each oxygen stays within its own tetrahedron of cations, with Al in place of a cation, with a charge of −1, at (0.5, 0.5, 0) of the non-polar parent's cell, in a supercell of 264 sites, changing the crystal"], "lab_check": "No measured wall energy, barrier or binding energy was found for HfO₂ or ZrO₂, so these values are unchecked. Of the first twelve 180° walls calculated in Hf₀.₅Zr₀.₅O₂, the main method's lowest is the one that is locally Pbca, which is the one that has been imaged (PMC8814215). That is a weak test, since earlier calculations agree. A preprint's line scans find more La at two of HfO₂'s walls than in the domains (arXiv:2603.15041), and our mark, set beforehand, was that La paired with a vacancy binds by over 0.05 eV at more than half of the walls. It does so at four of the six that were calculated, one of them by only 0.07 eV, and the other two give no binding, since the vacancy hops. That too is weak, as it tests only a sign, and our rule for telling a hop was settled after those runs.", "doubts": ["Some of these results are doubtful; see the notes after them."], "frame": "The wall lies in the xy plane, with the domain A above it and B below, and a step moves it upwards, so that B grows. From the non-polar parent, A's cations are shifted against its anions towards +x, and B's towards −x, and at a 90° wall both towards +z as well. A row is a line of atoms along x.", "meanings": "The binding energy is how far the lowest of the wall's places lies below the defect deep in the domain that it prefers. It's about zero or negative for a defect that repels the wall. The highest climb is the largest rise from any place to a later one as the wall passes, where steps beyond those calculated are taken to have the clean barrier.", "binding_energy_eV": {"r²SCAN+rVV10": 0.25, "r²SCAN": 0.235, "PBEsol": 0.177, "LDA": 0.205, "HSE06": 0.231}, "energy_deep_in_B_less_that_deep_in_A_eV": {"r²SCAN+rVV10": -0.034, "r²SCAN": -0.041, "PBEsol": -0.03, "LDA": -0.023, "HSE06": -0.042}, "clean_wall's_barrier_eV": {"r²SCAN+rVV10": 0.069, "r²SCAN": 0.064, "PBEsol": 0.079, "LDA": 0.088, "HSE06": 0.06}, "highest_climb_to_pass_the_defect_upwards_and_downwards_eV": {"r²SCAN+rVV10": [0.319, 0.353], "r²SCAN": [0.299, 0.34], "PBEsol": [0.256, 0.285], "LDA": [0.293, 0.316], "HSE06": [0.291, 0.333]}, "agreement": "The methods agree on the sign of the defect's binding energy to the wall, and span 29% of the largest value. The methods agree on the sign of the highest climb to pass the defect, in the harder direction, less the clean wall's barrier, and span 27% of the largest value.", "as_the_wall_passes": {"states": ["defect deep in A", "wall 0.7 Å above the defect", "top of band 1", "wall 6.5 Å above the defect", "defect deep in B"], "energies_eV": {"r²SCAN+rVV10": [0.0, -0.284, -0.056, -0.11, -0.034], "r²SCAN": [0.0, -0.276, -0.065, -0.109, -0.041], "PBEsol": [0.0, -0.207, -0.018, -0.084, -0.03], "LDA": [0.0, -0.228, 0.003, -0.08, -0.023], "HSE06": [0.0, -0.273, -0.063, -0.105, -0.042]}}, "in_r²SCAN+rVV10": {"clean_wall_energy_mJ_per_m2": 348, "single_domain": {"lattice_Å": {"a": 5.231, "b": 5.018, "c": 5.043}, "change_of_polarisation_as_the_wall_passes_by_Berry_phases_µC_per_cm2": 76.6}, "deep_in_A": {"Al in place of Hf": {"distances_to_the_nearest_counter_ions_Å": [1.89, 1.91, 1.95, 2.0, 2.08, 2.15, 2.75, 3.23], "Bader_charge": 2.6}, "furthest_move_of_a_host_atom": "O, by 0.26 Å"}, "deep_in_B": {"Al in place of Hf": {"distances_to_the_nearest_counter_ions_Å": [1.91, 1.92, 1.95, 2.02, 2.05, 2.08, 2.81, 3.25], "Bader_charge": 2.6}, "furthest_move_of_a_host_atom": "O, by 0.31 Å"}, "at_the_lowest_of_the_wall's_places": {"Al in place of Hf": {"distances_to_the_nearest_counter_ions_Å": [1.83, 1.87, 1.87, 1.88, 2.11, 2.69, 2.88, 3.07], "Bader_charge": 2.59}, "furthest_move_of_a_host_atom": "O, by 0.65 Å"}}, "from_the_last_filled_level_to_the_first_empty_one_on_the_k-mesh_deep_in_A_deep_in_B_and_at_the_lowest_place_eV": {"about": "The charged sheet bends the bands across this cell, which can narrow these by 1 eV or more, and in a squat cell its images can widen them. So they're neither the crystal's gap nor a lone defect's level.", "r²SCAN+rVV10": [4.66, 4.65, 4.61], "HSE06": [5.77, 5.76, 5.69], "with_the_walls_and_no_defect": {"r²SCAN+rVV10": 4.98, "HSE06": 6.11}}, "structure_in_r²SCAN+rVV10": {"about": "The atoms within 3.9 Å of the defect at the lowest of the wall's places, in Å from it.", "atoms": ["Al 0.000 0.000 0.000", "O -0.478 -0.576 1.671", "O 0.321 -0.657 -1.719", "O 1.409 1.228 0.087", "O -1.633 0.818 -0.437", "O 1.608 -1.342 0.240", "O -2.090 -1.688 0.015", "O -0.087 1.951 2.110", "O -0.063 1.992 -2.331", "Hf 3.230 0.182 0.150", "Hf 1.652 -2.430 -1.533", "Hf -0.287 0.217 -3.447", "Hf -1.788 -2.259 1.966", "Hf -3.510 0.066 0.120", "Hf -0.033 0.172 3.536", "O -0.154 -3.273 1.351", "Hf -1.989 2.541 -1.656", "Hf 1.574 2.877 -1.556", "Hf 1.776 -2.654 1.839", "Hf 1.778 2.663 1.953", "O -1.441 3.481 0.017", "O 1.822 0.905 3.206", "Hf -2.149 -2.703 -1.682", "O 3.140 1.482 -1.763", "O -0.131 -3.299 -2.069"]}, "notes_on_the_results": {"doubts": ["By symmetry the defect's site is alike in both domains, so the 0.03 eV between them comes from the cell's size, the walls' potential or a missed form.", "The potential steps by 0.10 V at the wall, and the periodic cell distorts that, which can move this charged defect's energies by about 0.05 eV.", "From 3 of its places all or part of the flat wall leant or moved, as it relaxed or in the search for lower forms.", "At its lowest place the wall is partway through a step. Holding it there costs more for a larger area, so the binding depends on the defects' spacing.", "The wall rested on only one side of the defect, so no band passes it, and the highest climb is only an estimate from the clean barrier."]}, "run_times": ["r²SCAN+rVV10 relaxation of the unit cell in our DFT code, with starts or steps proposed by the learned potential PET-MAD, and its Berry phases (12 atoms): 73 s on 8 vCPUs (AMD EPYC).", "r²SCAN+rVV10 relaxations and elastic bands of a clean wall in our DFT code, with starts or steps proposed by the learned potential PET-MAD (132 atoms): 3,622 s on 8 vCPUs (AMD EPYC).", "r²SCAN+rVV10 single points in our DFT code, with a search for lower electronic states (132 atoms): 1,053 s on 8 vCPUs (AMD EPYC).", "r²SCAN+rVV10 relaxations and elastic bands of the clean wall in the defect's cell, in our DFT code, with starts or steps proposed by the learned potential PET-MAD (264 atoms): 4,125 s on 32 vCPUs (AMD EPYC).", "r²SCAN+rVV10 relaxations of the defect with the wall at one place, in our DFT code, with starts or steps proposed by the learned potential PET-MAD, 6 runs (264 atoms): 844 to 1,693 s each on 16 vCPUs (AMD EPYC, Intel Xeon).", "r²SCAN+rVV10 relaxations in our DFT code, where the defect's forms at the wall's places differed, from each other's (264 atoms): 9,450 s on 16 vCPUs (Intel Xeon).", "a search by the learned potential PET-MAD for forms of the defect with one anion moved far, and r²SCAN+rVV10 relaxations in our DFT code of any low ones, 6 runs: 128 to 445 s each on 16 vCPUs (AMD EPYC, Intel Xeon).", "r²SCAN+rVV10 elastic bands of one step of the wall, in our DFT code, with starts or steps proposed by the learned potential PET-MAD (264 atoms): 3,998 s on 16 vCPUs (Intel Xeon).", "r²SCAN+rVV10 single points in our DFT code, with a search for lower electronic states, 2 runs (264 atoms): 2,126 to 3,305 s each on 16 vCPUs (AMD EPYC, Intel Xeon).", "r²SCAN relaxation of the unit cell in our DFT code, with starts or steps proposed by the learned potential PET-MAD, and its Berry phases (12 atoms): 61 s on 8 vCPUs (AMD EPYC).", "r²SCAN single points in our DFT code, with a search for lower electronic states, 2 runs (264 atoms): 1,973 to 2,845 s each on 16 vCPUs (AMD EPYC, Intel Xeon).", "PBEsol relaxation of the unit cell in our DFT code, with starts or steps proposed by the learned potential PET-MAD, and its Berry phases (12 atoms): 63 s on 8 vCPUs (AMD EPYC).", "PBEsol single points in our DFT code, with a search for lower electronic states, 2 runs (264 atoms): 509 to 1,205 s each on 16 vCPUs (AMD EPYC, Intel Xeon).", "LDA relaxation of the unit cell in our DFT code, with starts or steps proposed by the learned potential PET-MAD, and its Berry phases (12 atoms): 55 s on 8 vCPUs (AMD EPYC).", "LDA single points in our DFT code, with a search for lower electronic states, 2 runs (264 atoms): 508 to 885 s each on 16 vCPUs (AMD EPYC, Intel Xeon).", "HSE06 relaxation of the unit cell in our DFT code, with starts or steps proposed by the learned potential PET-MAD (12 atoms): 63 s on 8 vCPUs (AMD EPYC).", "HSE06 single points in our DFT code, with a search for lower electronic states, 2 runs (264 atoms): 244 to 263 s each on one H100."]}